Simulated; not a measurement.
{"subject": "Diffusion of one Hf adatom on Nb(110)", "series": ["Adatoms on Nb(110), in which the adatom changes", "Hf adatoms on metals' bcc (110) faces, in which the substrate's metal changes"], "substrate": "The cell has Nb₆₄ and one adatom, in 11.41 × 11.41 Å at 109°, and is 22.5 Å high. It was cut from the bcc crystal (a = 3.294 Å in r²SCAN+rVV10), with close-packed rows along x, and its lowest 32 atoms are held. The clean slab was relaxed in each semilocal method, also from one random shake, which found nothing lower by over 0.02 eV. No other reconstruction was tried, whatever the real face does.", "method": {"r²SCAN+rVV10": "Plane-wave PAW in the DFT code, with a cutoff of 450 eV (the middle of a smooth one), 3 × 3 k-points centred on Γ, Gaussian smearing of 0.15 eV extrapolated to zero, and a dipole correction. Spin is collinear, with a free moment. Each site and saddle is converged to 0.03 eV/Å on DFT's own forces, and each saddle's DFT curvature along its path is negative or nearly zero, unless a doubt says otherwise. Forces had an SCF tolerance of 1e-6 eV an atom, which is looser than the default. Each energy had the default, and the program's search for lower electronic states.", "PBEsol": "Converged in the same way at its own lattice constant (-0.7%), with a cutoff of 420 eV. Its points began at r²SCAN+rVV10's, and it had no search of its own for other sites or paths.", "RPBE": "Converged in the same way at its own lattice constant (+1.1%), with a cutoff of 420 eV. Its points began at r²SCAN+rVV10's, and it had no search of its own for other sites or paths.", "search": "The learned potential PET-MAD-S v1.6.0 and then PET-OMat-S v1.0.0, corrected to this case's 16 r²SCAN+rVV10 points, proposed the structures. From 6 unlike places it found 1 site and traced 2 paths between sites, and 2 exchanges with one surface atom, of which DFT followed the lowest if it came within about 0.6 eV of the hops. Every energy here is DFT's, but which sites a saddle joins, and the stability of each point in other directions, rest on that corrected potential. An exchange that DFT didn't follow can still end far below the adatom's lowest site.", "left_out": "The energies have no zero-point or thermal part, and no spin–orbit coupling. The cell is neutral, and the surface has no defects but those named."}, "known_errors": ["Against 87 measured barriers on flat faces, mostly of metals, r²SCAN+rVV10's median error is 26% (0.08 eV), more often too high than too low, which misses our mark of 20%. Between cases that share an adatom or a substrate and differ by over 0.1 eV, it has the right order in 169 of 186 pairs, with a mean error of 47% of the mean difference. The measurements have errors too, and those of different laboratories sometimes differ severalfold. On the 67 that all three have, the median errors are 25% in r²SCAN+rVV10, 26% in PBEsol and 19% in RPBE.", "Against 26 measured adsorption energies of metal atoms, nearly all on metals, r²SCAN+rVV10's median error is 26% (0.53 eV; always guessing the measured median gives 15%), and it binds too strongly in 21. That misses our mark of 10%.", "A harder search from other starts, begun on another potential, was made for 24 random cases of this sort. It changed none of 31 barriers by over 0.03 eV, and 2 more had a value in only one of the searches. Rearranged structures are only met by chance, and it met one over 0.1 eV below the usual search's lowest in 1 of those cases. In one its lowest site was 1.6 eV (20%) higher.", "In 15 random cases on flat metals, two more layers with a finer k-mesh and more vacuum changed barriers by a mean of 0.01 eV (2% of their mean size) and at most 0.03 eV, and adsorption energies by a mean of 0.04 eV (1% or less of their mean size) and at most 0.14 eV. In 1 case the larger cell gave no barrier. In one more the two cells' lowest sites were unlike structures, 2.8 eV apart.", "In 11 random cases on flat metals, a wider cell changed barriers by a mean of 0.01 eV (3% of their mean size) and at most 0.07 eV, and adsorption energies by a mean of 0.04 eV (1% of their mean size) and at most 0.11 eV. In one more the two cells' lowest sites were unlike structures, 1.1 eV apart."], "meanings": "An adsorption energy is from the clean slab and the free atom, and is negative where the atom binds. A barrier for hopping is the highest saddle on the lowest route that was found from the adatom's lowest site to a copy of it, less that site's energy. A structure counts as rearranged, and not as a site, if an atom of the slab has left its place, or if the adatom lies over 2 Å below where it would touch the slab from above (by covalent radii).", "energies_eV": {"barrier for hopping, in the easiest direction": {"r²SCAN+rVV10": 0.263, "PBEsol": 0.263, "RPBE": 0.253}, "adsorption energy": {"r²SCAN+rVV10": -5.622, "PBEsol": -6.028, "RPBE": -4.959}}, "agreement_between_methods": ["The barrier for hopping spans 0.010 eV among these 3 methods, or 4% of their mean size.", "The adsorption energy spans 1.069 eV among these 3 methods, or 19% of their mean size.", "They agree on the sign of each energy that more than one of them gives."], "rates_per_second": {"about": "At 25, 100, 250 and 400 °C, for crossing one copy of that saddle from the site that its barrier counts from, by transition-state theory with no tunnelling or recrossing. Every method takes r²SCAN+rVV10's prefactors, which treat the adatom alone, on a held slab, as a quantum harmonic oscillator. The prefactors haven't been checked against measurements, and an error of 0.1 eV in a barrier changes a rate 49-fold at 25 °C and 5.6-fold at 400 °C.", "hopping, in the easiest direction": {"prefactor": "1.2e12, 1.2e12, 1.2e12, 1.2e12 (from vibrations of 1.3, 1.6 and 3.9 THz at the site, and 1.7 and 3.9 THz across the saddle)", "r²SCAN+rVV10": "4.5e7, 3.5e8, 3.6e9, 1.3e10", "PBEsol": "4.5e7, 3.5e8, 3.6e9, 1.3e10", "RPBE": "6.6e7, 4.8e8, 4.6e9, 1.6e10", "fastest_over_slowest": "1.5, 1.4, 1.2, 1.2"}}, "routes_in_r²SCAN+rVV10": {"barrier for hopping, in the easiest direction": "Routes of this height span the whole plane. On the corrected potential one of them has 1 move, of 2.9 Å, and advances by (2.9, 0.0) Å."}, "sites_and_saddles_in_r²SCAN+rVV10": {"lowest site": {"place": "a long bridge (the lattice's own site)", "nearest_neighbours_A": "2 Nb at 2.64, 2 Nb at 3.05", "height_over_the_clean_slab's_outermost_atom_A": 1.93, "most_displaced_atom_of_the_slab": "Nb, by 0.11 Å", "adatom's_Bader_charge_e": 0.24, "adatom's_Hirshfeld_moment_muB": 0.0, "change_in_the_work_function_eV": -0.56, "atoms_around_the_adatom_A": "Hf 0.00 0.00 0.00; Nb -0.98 -1.38 -2.03; Nb 0.98 1.39 -2.02; Nb 1.95 -1.37 -1.90; Nb -1.95 1.38 -1.90; Nb 0.00 0.00 -4.21"}, "saddle of the hop": {"energy_over_the_lowest_site_eV": 0.263, "place": "a short bridge", "nearest_neighbours_A": "2 Nb at 2.60", "height_over_the_clean_slab's_outermost_atom_A": 1.99, "most_displaced_atom_of_the_slab": "Nb, by 0.16 Å", "adatom's_Bader_charge_e": 0.28, "adatom's_Hirshfeld_moment_muB": 0.0, "change_in_the_work_function_eV": -0.59, "adatom's_rough_share_of_the_motion_along_the_path": 0.91, "atoms_around_the_adatom_A": "Hf 0.00 0.00 0.00; Nb 1.55 -0.03 -2.09; Nb -1.55 0.03 -2.08; Nb -0.43 -2.60 -1.92; Nb 0.43 2.60 -1.92; Nb 2.42 -2.73 -1.95; Nb -2.42 2.74 -1.95"}}, "clean_surface": {"work_function_eV": {"r²SCAN+rVV10": 4.67, "PBEsol": 4.6, "RPBE": 4.35}, "top_layer's_d_band_centre_from_the_Fermi_level_eV": {"r²SCAN+rVV10": {"Nb": 0.98}}}, "free_atom": {"moment_muB": {"r²SCAN+rVV10": 2.0, "PBEsol": 2.0, "RPBE": 2.0}}, "run_times": ["r²SCAN+rVV10 relaxation of a bulk metal in the DFT code (1 atoms): 10 s on 8 vCPUs (AMD EPYC).", "r²SCAN+rVV10 relaxation of a clean slab (64 atoms): 424 s on 16 vCPUs (AMD EPYC).", "search for sites and paths on the learned potential PET-MAD-S v1.6.0 (65 atoms): 165 s on 8 vCPUs (Intel Xeon).", "r²SCAN+rVV10 single points that steer the search in the DFT code, 4 runs (65 atoms): 18 to 23 s each on one H100.", "search for sites and paths on the learned potential PET-OMat-S v1.0.0, corrected to the DFT points so far, 3 runs (65 atoms): 116 to 232 s each on 8 vCPUs (AMD EPYC).", "r²SCAN+rVV10 points that settle a minimum, and its search for lower states, in the DFT code (65 atoms): 63 s on one H100.", "r²SCAN+rVV10 points that settle a saddle, and its search for lower states, in the DFT code (65 atoms): 72 s on one H100.", "r²SCAN+rVV10 single point of a clean slab, with the search for lower states, in the DFT code (64 atoms): 1,320 s on 16 vCPUs (Intel Xeon).", "r²SCAN+rVV10 states of a free atom in the DFT code (1 atoms): 61 s on 8 vCPUs (AMD EPYC).", "r²SCAN+rVV10 single points for the adatom's vibrations in the DFT code, 2 runs (65 atoms): 20 to 21 s each on one H100.", "PBEsol relaxation of a bulk metal in the DFT code (1 atoms): 8 s on 8 vCPUs (AMD EPYC).", "PBEsol relaxation of a clean slab, 2 runs (64 atoms): 22 to 318 s each on 16 vCPUs (AMD EPYC).", "PBEsol single point of a clean slab, with the search for lower states, in the DFT code (64 atoms): 333 s on 16 vCPUs (AMD EPYC).", "PBEsol states of a free atom in the DFT code (1 atoms): 22 s on 8 vCPUs (AMD EPYC).", "PBEsol points that settle a minimum, and its search for lower states, in the DFT code (65 atoms): 31 s on one H100.", "PBEsol points that settle a saddle, and its search for lower states, in the DFT code (65 atoms): 39 s on one H100.", "RPBE relaxation of a bulk metal in the DFT code (1 atoms): 8 s on 8 vCPUs (AMD EPYC).", "RPBE relaxation of a clean slab, 2 runs (64 atoms): 37 to 348 s each on 16 vCPUs (AMD EPYC).", "RPBE single point of a clean slab, with the search for lower states, in the DFT code (64 atoms): 356 s on 16 vCPUs (AMD EPYC).", "RPBE states of a free atom in the DFT code (1 atoms): 27 s on 8 vCPUs (AMD EPYC).", "RPBE points that settle a minimum, and its search for lower states, in the DFT code (65 atoms): 32 s on one H100.", "RPBE points that settle a saddle, and its search for lower states, in the DFT code (65 atoms): 52 s on one H100."]}